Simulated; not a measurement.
{"formula": "Fe4Pd3Pt2", "space_group": "C2/m", "property": "magnetic ground state among collinear orders", "method": {"name": "r²SCAN", "program": "dft", "known_error": "On metals of V to Ni other than oxides and halides in our tests, it told rightly whether a magnet has a net moment or is an antiferromagnet in 82 of 96, made strong magnets' net moments 14% too large on average, and gave moments to 13 of 22 that have no magnetic order. Its competing phases and elements may have used any of our builds. Put on one zero, their energies agreed within 0.13 meV per atom in nine of ten, but about one magnetic run in fifty ended in another state."}, "notes": ["The moments are spins alone, and a site's is that within a sphere whose radius is about 0.4 of its atom's shortest bond.", "A label such as Fe1 counts that element's sites, in the structure's order.", "The values with spin–orbit coupling rest on a further run, with no atom moved and the spins started along c. All the others leave it out.", "Moments that are too large can reverse the polarisation's sign, as they do in iron.", "r²SCAN puts the magnetic metals Cr, Fe and Co too low in energy beside many of their compounds, so one that has been made can seem unstable, most of all where that element is among its competing phases.", "In our tests r²SCAN made most magnetic metals' net moments too large, a few by over half. A weak moment can be several times too large, and even a large one may not be real."], "caution": "Some of these results are doubtful; see the notes after them.", "values": {"magnetic_order": "ferromagnetic", "kind_of_order_is_decided_in_this_method": true, "net_moment_μB_per_formula_unit": 14.44, "magnetisation_T": 1.34, "site_moments_μB": {"Fe1": 3.34, "Fe2": 3.26, "Pd1": 0.35, "Pd2": 0.31, "Pt": 0.42}, "spin_polarisation_at_fermi_level_percent": -68, "with_spin_orbit": {"sizes_of_spin_moments_μB": {"Fe": 3.3, "Pd": 0.32, "Pt": 0.41}, "net_spin_moment_μB_per_formula_unit": 14.39}, "without_it_on_the_same_k_points": {"sizes_of_spin_moments_μB": {"Fe": 3.3, "Pd": 0.32, "Pt": 0.41}, "net_spin_moment_μB_per_formula_unit": 14.43}, "list_of_orders": [{"order": "parallel spins", "energy_meV_per_magnetic_atom": 0}, {"order": "spins opposed in none of the Fe2–Fe2 pairs at 2.70 Å, none of the Fe1–Fe2 pairs at 2.75 Å, all of the Fe1–Fe1 pairs at 2.76 Å and none of the Fe2–Fe2 pairs at 3.71 Å", "energy_meV_per_magnetic_atom": 74}, {"order": "spins opposed in none of the Fe2–Fe2 pairs at 2.70 Å, none of the Fe1–Fe2 pairs at 2.75 Å, none of the Fe1–Fe1 pairs at 2.76 Å and all of the Fe2–Fe2 pairs at 3.71 Å", "energy_meV_per_magnetic_atom": 80}, {"order": "spins opposed in all of the Fe2–Fe2 pairs at 2.70 Å, none of the Fe1–Fe2 pairs at 2.75 Å, none of the Fe1–Fe1 pairs at 2.76 Å and all of the Fe2–Fe2 pairs at 3.71 Å", "energy_meV_per_magnetic_atom": 112}]}, "structure": {"cell": {"a": 8.406, "b": 3.825, "c": 8.138, "beta": 106.21}, "sites": [["Fe", "4i", 0.0022, 0, 0.3314], ["Fe", "4i", 0.3323, 0, 0.1074], ["Pd", "2a", 0, 0, 0], ["Pd", "4i", 0.336, 0, 0.4382], ["Pt", "4i", 0.3321, 0, 0.7833]], "relaxed_in": "r²SCAN", "starting_structure": "a calculated one from the Alexandria database"}, "ground_state": {"method": "r²SCAN", "program": "dft", "energy_above_hull_meV_per_atom": 26}, "notes_on_the_results": {"notes": ["By their coarse meshes of k-points, the list's energies can be several meV off.", "The polarisation is averaged over about 0.1 eV, and is negative since it favours the minority spin.", "This is the lowest state found from 27 collinear starts. The list's distances and energies, per Fe, are from rougher runs with fewer k-points, on the structure relaxed from parallel spins. With the two compared states relaxed and with the full k-points, the best other state lies 69 meV per Fe higher. The list leaves out further states, from +108 up."]}}